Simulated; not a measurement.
{"formula": "YAu2Ga2", "space_group": "P4/nmm", "property": "Bader charges", "method": {"name": "r²SCAN, with Bader's analysis of the density", "program": "our DFT code", "known_error": "In our tests on over 100 crystals, our DFT code's and VASP's mean charges of an element differed by 0.01 e in the median, and by about 0.3 e at most, in perchlorates, where our DFT code's match a calculation with all the electrons."}, "notes": ["Sites are numbered by element in the order of the structure's list, and are given only where an element's atoms differ by 0.05 e or more.", "A Bader charge is not an oxidation state: in a salt it's usually smaller, and in an alloy it also counts how the atoms share the space.", "Our own script averages the atoms' charges, and gives any maximum of the density on a bond between two like atoms of a non-metal or metalloid to those atoms.", "Electrons between the atoms, as in an electride, count as an atom's unless the density has a maximum there.", "The values leave out spin–orbit coupling."], "structure": {"origin_choice": 2, "cell": {"a": 4.285, "c": 10.658}, "sites": [["Y", "2c", 0.25, 0.25, 0.2468], ["Au", "2a", 0.75, 0.25, 0], ["Au", "2c", 0.25, 0.25, 0.6349], ["Ga", "2b", 0.75, 0.25, 0.5], ["Ga", "2c", 0.25, 0.25, 0.8654]], "relaxed_in": "r²SCAN", "starting_structure": "a calculated one from the Open Quantum Materials Database"}, "values": {"mean_charges_e": {"Y": 1.8, "Au": -1.22, "Ga": 0.32}, "charges_of_unlike_sites_e": {"Au1": -0.95, "Au2": -1.5, "Ga1": 0.37, "Ga2": 0.28}, "mean_basin_volumes_Å3": {"Y": 16.7, "Au": 25.1, "Ga": 15.4}}, "ground_state": {"method": "r²SCAN", "program": "our DFT code", "energy_above_hull_meV_per_atom": 0, "magnetic_order": "none"}, "run_times": {"this_property": ["Our DFT code, r²SCAN single point with Bader charges (10 atoms, 432 k-points): 30 s on 4 vCPUs (AMD EPYC)."]}}